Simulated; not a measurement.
{"formula": "PbZrO3", "space_group": "Pbam", "property": "a dopant's or impurity's charge states, levels and formation energy", "of": {"defect": "Y on Pb's site", "site": ["Pb", "4h", 0.1936, 0.1242, 0.5]}, "series": ["Guests on Pb's site in PbZrO3 (Pbam)", "Y on Pb's site in different crystals"], "results": {"r²SCAN": {"method": {"name": "r²SCAN supercell at one k-point, searched from several starting structures in PBEsol, corrected for its size, and set against HSE06's band edges, with the energies of the states that are stable or nearly so from a larger supercell of 160 atoms", "program": "VASP 6.6.1 for the supercells and the alignment of the band edges, and our DFT code for the host's permittivities, gap in HSE06 and competing phases, with our own scripts for the search, the relaxations and the size correction", "known_error": "As it's run here, 16 levels of single donors were 0.12 eV from measured ones on average, or 39% of their mean depth. It gave no value for 4 more, which may be the harder ones. The tests of the method as it's run here weren't blind: the calculation, and our rules for which values count, were refined after results on those cases had been seen, though nothing was fitted to them. With earlier builds and no larger supercell, a blind test missed our pass mark on 20 donors, whose depths were 0.15 eV from measured ones on average (75% of the mean depth). Formation energies were checked only for 8 interstitial 3d metals in Si, and were 0.43 eV (16%) from measured ones on average, and mostly too low.", "formation_energies": "They are VASP's, all raised by 0.01 eV, which is our DFT code's difference from it on single points at a charge of +1, each with its own elements. That is because VASP's PAW files here are lighter."}, "values": {"host_band_gap_in_HSE06_eV": 3.85, "stable_charges": [1, -1], "further_charges_may_be_stable": true, "transition_levels": [{"charges": "+1/-1", "above_valence_band_eV": 3.56, "below_conduction_band_eV": 0.3}], "formation_energy_with_fermi_level_at_valence_band_top_eV": {"+1": -1.47, "-1": 5.64}, "formation_energy_with_fermi_level_in_mid_gap_eV": 0.45, "growth_for_these_energies": {"favours_the_defect": "most", "chemical_potentials_from_elements_at_0_K_eV": {"Y": -6.21, "Pb": 0.0}, "in_equilibrium_with": ["the phases into which the crystal would decompose, in its place", "elemental Pb", "solid PbO from the Materials Project", "solid ZrO₂ from the Materials Project", "solid Y₂Zr₄O₁₁ from our own calculations"]}}, "bader_charges": {"method": "Bader's partition of r²SCAN's density in our DFT code, on VASP's structures and spins, in units of e. They are usually much smaller than formal charges.", "by_the_cell's_charge": {"+1": {"guest": 2.27, "atom_that_it_replaces": 1.38, "nearest_neighbours": [{"element": "O", "count": 8, "mean_charge": -1.37, "in_the_perfect_crystal": -1.35}]}, "−1": {"guest": 2.25, "atom_that_it_replaces": 1.38, "nearest_neighbours": [{"element": "O", "count": 8, "mean_charge": -1.38, "in_the_perfect_crystal": -1.35}]}}}, "second_code": {"method": "Our DFT code repeated the stable states in r²SCAN as single points on VASP's structures and spins, with its own PAW files and its own energies of the elements. It then searched each for a lower electronic state, with the spin free and the atoms held. The structures, the band edges, any change in a larger supercell and any hydrogen-like estimate are taken from the first calculation, so those aren't checked.", "levels_above_valence_band": {"(+1/−1)": {"VASP_eV": 3.56, "dft_eV": 3.56, "difference_as_percent_of_the_gap": 0.2}}, "formation_energy_from_the_elements_in_mid_gap": {"VASP_eV": -5.76, "dft_eV": -5.76, "difference_as_percent": 0.1}, "search_by_charge": {"+1": "It found no state more than 0.05 eV lower.", "−1": "It found no state more than 0.05 eV lower."}}}, "HSE06": {"method": {"name": "HSE06 supercell at one k-point, with the atoms relaxed from where r²SCAN left them after a search in PBEsol, and corrected for its size, with r²SCAN's changes of energy in a larger supercell of 160 atoms", "program": "Our DFT code, after the semilocal runs in VASP 6.6.1, with our own scripts for the search, the relaxations and the size correction", "known_error": "As it's run here, 19 levels of single donors were 0.10 eV from measured ones on average, or 32% of their mean depth. It gave no value for 1 more, which may be the harder ones. The tests of the method as it's run here weren't blind: the calculation, and our rules for which values count, were refined after results on those cases had been seen, though nothing was fitted to them. With an earlier build of VASP, no larger supercell and the atoms held, a blind test missed our pass mark on 20 donors, whose depths were 0.13 eV from measured ones on average (59% of the mean depth)."}, "values": {"host_band_gap_eV": 3.93, "stable_charges": [1, -1], "transition_levels": [{"charges": "+1/-1", "above_valence_band_eV": 3.59, "below_conduction_band_eV": 0.33}]}}, "DD-RSH-CAM": {"method": {"name": "DD-RSH-CAM supercell at one k-point, with the atoms relaxed from where r²SCAN left them after a search in PBEsol, and corrected for its size, with r²SCAN's changes of energy in a larger supercell of 160 atoms", "program": "Our DFT code, after the semilocal runs in VASP 6.6.1, with our own scripts for the search, the relaxations and the size correction", "known_error": "As it's run here, 20 levels of single donors were 0.15 eV from measured ones on average, or 50% of their mean depth, and mostly too deep. The tests of the method as it's run here weren't blind: the calculation, and our rules for which values count, were refined after results on those cases had been seen, though nothing was fitted to them. With an earlier build of VASP, no larger supercell and the atoms held, a blind test missed our pass mark on 17 donors, whose depths were 0.19 eV from measured ones on average (79% of the mean depth)."}, "values": {"stable_charges": null, "transition_levels": null}}}, "agreement": "The functionals r²SCAN and HSE06 agree that this defect can turn positive (a donor level) or negative (an acceptor level), and that it is stable at a charge of +1 and −1. A level counts here however deep it is, and needn't dope the crystal. Further charges may be stable in r²SCAN. The defect has no settled list of charges in DD-RSH-CAM. The one level that can be compared is (+1/−1): r²SCAN and HSE06 put it 92% and 91% of the way up their gaps, and differ by 1% of the gap. Levels that aren't settled in DD-RSH-CAM are left out of this comparison, and may differ more. These results aren't independent: the hybrids start from r²SCAN's structures and spins, or from each other's, and try no other charge, and r²SCAN takes HSE06's band edges.", "formation_energy_from_the_elements_in_mid_gap": {"about": "The guest comes from its element at 0 K, and any atom that it replaces returns to its own, so no compound limits their chemical potentials. The Fermi level is in the middle of HSE06's gap, and each method has its own lowest charge there. The elements have r²SCAN's structures and magnetic orders in each method, but for weak moments and moves worth under 0.05 eV, and any change that r²SCAN found in a larger supercell is added in each. Unless it's noted otherwise, the r²SCAN and rev-vdW-DF2 values are VASP's, shifted by our DFT code's difference from it on single points in r²SCAN. The HSE06 value comes from the same code and supercells as its levels, with no dispersion forces. The rev-vdW-DF2 value comes from single points in VASP on r²SCAN's structures and spins, at each charge within 0.5 eV of the lowest in r²SCAN. HSE06's and rev-vdW-DF2's formation energies haven't been checked against measurements. HSE06's value rests on elemental Y, and a hybrid is poorly suited to a metal with partly filled d bands.", "r²SCAN": {"program": "VASP, shifted towards our DFT code", "charge": 1, "energy_eV": -5.76}, "HSE06": {"program": "our DFT code", "charge": 1, "energy_eV": -5.85, "by_charge_with_fermi_level_at_valence_band_top_eV": {"+1": -7.81, "−1": -0.63}}, "rev-vdW-DF2": {"program": "VASP, shifted towards our DFT code", "charge": 1, "energy_eV": -5.42}, "agreement": {"on_the_sign": "they agree", "spread_eV": 0.43, "spread_as_percent_of_the_mean_size": 8}}, "explaining_quantities": {"about": "These are for the first supercell, and the charges that came out stable, except those whose energy is only an estimate. Each functional relaxes from the last one's structure, and stops once it's predicted to gain under 8 meV more (16 in r²SCAN, after its first step), so distances may be a few hundredths of an Å off its own minimum, or still the last one's. One k-point can split bonds that should be equal, by as much as 6% for a soft centre in a narrow gap, and so a splitting of that size doesn't show a real distortion. A guest's move off its site may be false too. Orbitals are Kohn–Sham ones at the supercell's one k-point, which misses the band edges, and count from that functional's own valence-band top with no correction for the cell's charge, so they aren't transition levels. The nearest atoms needn't all be bonded.", "host_band_edges_on_r²SCAN's_structure_with_the_mean_potentials_aligned": {"r²SCAN": {"valence_band_top_eV": 0.0, "conduction_band_bottom_eV": 3.27}, "HSE06": {"valence_band_top_eV": -0.44, "conduction_band_bottom_eV": 3.41}}, "host_static_permittivity_in_r²SCAN_principal_values": [45.6, 101.4, 156.6], "r²SCAN": {"moments_and_shares": "within VASP's atomic spheres", "nearest_atoms_of_the_replaced_atom_Å": {"O": [2.51, 2.51, 2.51, 2.65, 2.83, 2.83, 3.01, 3.01]}, "by_charge": {"+1": {"nearest_atoms_Å": {"O": [2.34, 2.39, 2.39, 2.39, 2.53, 2.53, 2.68, 2.69]}, "guest_off_its_site_Å": 0.13, "largest_move_of_a_host_atom_Å": 0.43, "the_cell's_moment_μB": 0, "highest_filled_orbital": {"eV": -0.2, "percent_on_the_guest": 0}, "lowest_empty_orbital": {"eV": 3.8, "percent_on_the_guest": 2}}, "-1": {"nearest_atoms_Å": {"O": [2.25, 2.35, 2.37, 2.38, 2.46, 2.53, 2.64, 2.68]}, "guest_off_its_site_Å": 0.13, "largest_move_of_a_host_atom_Å": 0.93, "the_cell's_moment_μB": 0, "highest_filled_orbital": {"eV": 2.22, "percent_on_the_guest": 2}, "lowest_empty_orbital": {"eV": 3.53, "percent_on_the_guest": 1}}}}, "HSE06": {"moments_and_shares": "Hirshfeld's and Voronoi's, in our DFT code", "nearest_atoms_of_the_replaced_atom_Å": {"O": [2.46, 2.5, 2.5, 2.69, 2.81, 2.81, 3.04, 3.04]}, "by_charge": {"+1": {"nearest_atoms_Å": {"O": [2.32, 2.4, 2.4, 2.41, 2.51, 2.51, 2.73, 2.73]}, "guest_off_its_site_Å": 0.11, "largest_move_of_a_host_atom_Å": 0.4, "the_cell's_moment_μB": 0, "highest_filled_orbital": {"eV": -0.27, "percent_on_the_guest": 0}, "lowest_empty_orbital": {"eV": 4.49, "percent_on_the_guest": 1}}, "-1": {"nearest_atoms_Å": {"O": [2.24, 2.33, 2.37, 2.39, 2.46, 2.52, 2.6, 2.76]}, "guest_off_its_site_Å": 0.11, "largest_move_of_a_host_atom_Å": 0.95, "the_cell's_moment_μB": 0, "highest_filled_orbital": {"eV": 2.42, "percent_on_the_guest": 1}, "lowest_empty_orbital": {"eV": 4.2, "percent_on_the_guest": 0}}}}}, "structure": {"host": {"relaxed_in": "r²SCAN", "relaxed_by": "our DFT code", "cell": {"a": 5.916, "b": 11.826, "c": 8.22}, "sites": [["Pb", "4g", 0.2027, 0.1301, 0], ["Pb", "4h", 0.1936, 0.1242, 0.5], ["Zr", "8i", 0.2397, 0.3762, 0.2504], ["O", "4e", 0, 0, 0.2963], ["O", "4f", 0, 0.5, 0.2687], ["O", "4g", 0.1987, 0.9032, 0], ["O", "4h", 0.2235, 0.8446, 0.5], ["O", "8i", 0.0328, 0.2382, 0.2205]], "starting_structure": "a measured one from the Crystallography Open Database"}, "defect_in_r²SCAN": {"supercell_vectors_Å": [[-5.916, 0.0, 8.22], [5.916, 0.0, 8.22], [0.0, 11.826, 0.0]], "the_16_nearest_atoms_from_the_guest_by_charge_Å": {"+1": [["O", -2.31, 0.38, 0.0], ["O", -1.05, -1.5, -1.54], ["O", -1.05, -1.5, 1.54], ["O", 0.67, 2.29, 0.0], ["O", -0.7, 1.17, -2.13], ["O", -0.7, 1.18, 2.13], ["O", 1.7, -1.24, 1.67], ["O", 1.7, -1.24, -1.67], ["Zr", -2.57, -0.04, -2.05], ["Zr", -2.57, -0.04, 2.05], ["O", 0.3, -3.38, 0.0], ["Zr", 0.43, 2.92, -2.03], ["Zr", 0.43, 2.92, 2.03], ["Zr", 0.5, -2.92, 2.02], ["O", 2.22, 1.67, 2.28], ["Zr", 0.5, -2.93, -2.02]], "-1": [["O", 1.4, -0.85, 1.54], ["O", -2.32, 0.36, 0.03], ["O", -1.06, -1.54, -1.46], ["O", 0.66, 2.29, 0.04], ["O", -1.1, -1.54, 1.58], ["O", -0.72, 1.16, -2.12], ["O", -0.77, 1.22, 2.21], ["O", 1.68, -1.23, -1.69], ["Zr", -2.58, -0.08, -2.02], ["Zr", -2.57, -0.03, 2.08], ["O", 0.65, -3.35, 0.07], ["Zr", 0.62, -2.79, 2.03], ["O", 2.22, 1.67, -2.22], ["Zr", 0.4, 2.92, -1.99], ["Zr", 0.43, 2.9, 2.08], ["Zr", 0.46, -2.94, -2.02]]}}}, "notes": {"on all the methods": ["The perfect crystal gains by a distortion that a defect or a carrier set off in another calculation, so it is probably unstable at 0 K. These numbers count from the undistorted form, and a state whose cell has taken up that distortion comes out too low.", "Charges from +1 to −1 were calculated, in a supercell of 80 atoms whose images lie 10.1 Å apart. There, at one mean-value k-point, away from Γ, VASP relaxed 48 defect structures with PBEsol, and then, with r²SCAN, the best at each charge that the defect held. A relaxation stops, often at its first step in the second functional, once it is predicted to gain under 4 meV more in the first or 8 meV in the second (16 after its first step), and that gain is counted. One that runs out of steps may have up to 50 meV left. The size correction (after Kumagai and Oba) uses a static permittivity of 46 to 157 by axis. Of the structures in PBEsol, 20 began from random distortions on the reported site, at charges of +1, 0 and −1, and two of these came to no usable end. Where PBEsol left other forms near the best there, the lowest few were relaxed in r²SCAN too. That stage found no clearly lower state that is counted. Since the first supercell's size can decide between close structures, one more of them, at a charge of +1, was relaxed in r²SCAN in a larger one too. No clearly lower state came of that. Each of two sites of Pb had its own search through the charges. The numbers here are for the site Pb2, on which the defect costs least in r²SCAN, to within 0.05 eV, at a charge of −1.", "An element's sites are numbered in the order in which the structure lists them.", "Every value leaves out spin–orbit coupling, which in r²SCAN narrows the host's gap by 0.29 eV (9%).", "The host was relaxed with its symmetry kept. On a coarser k-mesh that both codes took, VASP's gap with the supercell's PAW files differs from our DFT code's in HSE06 by +0.016 eV (+0.4%), and in DD-RSH-CAM by +0.048 eV (+1.1%). The conduction-band bottom is set by our DFT code's gap, so depths below it from VASP's cells would change by as much against VASP's own.", "DD-RSH-CAM's share of exact exchange comes from the electronic permittivity in r²SCAN, and wasn't made self-consistent. Fitted to the screening in the random-phase approximation on r²SCAN's bands, its inverse range is 1.36 Å⁻¹.", "The search can still miss a lower structure. In 91 settled defects of a random sample, twelve further random starting structures at each charge that they held lowered the least energy at some Fermi level by over 0.1 eV in 11, in r²SCAN's first supercell. The median of those falls was 0.4 eV (17% of the gap), and the largest 1.9 eV. Counting unstable charges too, 27 of 424 states fell by over 0.1 eV. This record's values include no such further random structures.", "To scale any error here, 0.1 eV is 2.6% of this crystal's gap in HSE06. The tests and other runs of ours that the methods' notes cite mostly used earlier builds of the programs."], "on r²SCAN": ["Aligned by the mean electrostatic potential, HSE06's valence-band top lies 0.45 eV below r²SCAN's, and its conduction-band bottom 0.14 eV above r²SCAN's, whose gap is 3.27 eV with the supercell's settings. Unless it is said below, a deep level stays put while those edges move, so its depth changes by that edge's shift.", "With r²SCAN, VASP also relaxed the states that are stable or nearly so in a larger supercell, of 160 atoms whose images lie 14.4 Å apart, and corrected them likewise. That changed their energies by +0.01 eV at +1, 0.00 eV at 0, 0.00 eV at 0 with the electron trapped and +0.04 eV at −1. The results include those changes, while the structures and the relaxation that follows a capture are the first cell's. Any other charge takes the change of the nearest one that was repeated without a trapped carrier. Counting from the valence-band top, the first cell alone gave (+1/−1) at 3.54 eV.", "The level (+1/−1) takes more than one electron at once, but there the charge 0 lies 0.05 eV higher with its electron self-trapped (and its self-interaction taken out), so near that a negative U isn't shown.", "At a charge of +1, it has 8 O at 2.34 to 2.69 Å, where Pb had 8 O at 2.49 to 3.01 Å. At a charge of −1, it has 8 O at 2.25 to 2.68 Å, where Pb had 8 O at 2.49 to 3.01 Å, and one O atom has moved 0.9 Å towards the defect's site.", "These energies put the crystal 34 meV per atom above its competing phases of other formulas, so it is taken as level with them, which narrows the chemical potentials' range or fixes them.", "The following capture's numbers are only for information, and aren't settled, since one of its two states is never stable. At a charge of 0 the defect can capture a hole from the valence-band top, which frees 3.61 eV. The atoms then move, by 6.1 amu^½ Å in mass-weighted distance, and give 1.24 eV to phonons, so the emission peaks at 2.37 eV. Of that relaxation, 0.28 eV is the correction for the cell's size, mostly for the ions' polarisation beyond it. The motion and its forces are only those within the cell. By the forces that set off that motion, the phonons' mean energy is 38 meV, and so the Huang–Rhys factor is 32. That makes the band 0.51 eV wide at half its height in the cold, and 0.65 eV at 300 K. The two states' parabolas cross 1.1 eV up, which is the classical barrier to capture without light. Any error in HSE06's gap passes into these energies. This capture is at the level (+1/0), 3.61 eV above the valence-band top and 0.25 eV below the conduction-band bottom. That isn't among the levels above, since the state at a charge of 0 misses being stable by 0.05 eV where it comes nearest. In that state the electron traps itself. 37% of its orbital is on one Pb, with 19% in all on two Zr and 6% on one O nearby. The Pb's 3 bonds to O, of 2.42 to 2.45 Å, lengthen by between 0.07 and 0.62 Å. The Pb moves 0.40 Å relative to those neighbours.", "The levels on the other site are only for information, and are from r²SCAN's energies in the first supercell, counted from HSE06's valence-band top. On Pb1 it costs 0.26 eV more in mid-gap, and has (+1/−1) at 3.47 eV.", "With the Fermi level at the valence-band top, the formation energy is 2.13 eV at a charge of 0. By these runs that charge is never stable.", "O₂ is taken as no richer than at 1000 K and 1 bar, and all else is at 0 K. With the Fermi level less than 1.47 eV above the valence-band top its energy is below zero, so it would form until it had pushed the Fermi level back.", "Where Y has a partly filled d shell, its levels are less sure, since r²SCAN misplaces such a shell. In such a compound of Pb, HSE06's gap may be too wide as well as too narrow, and the levels' depths err with it. The edges' error also passes into the formation energies of charged states, and of those with a shallow or localised carrier.", "The chemical potentials rest on energies at 0 K in r²SCAN, by our DFT code, of the elements, the host and any competing phases, each relaxed within its symmetry and searched for lower magnetic states in small cells. Those phases were picked from lists of known and predicted crystals by earlier calculations and learned potentials' estimates, so one may have been missed. Unmeasured cells that seem to be only the host with a little of the guest weren't counted.", "The potentials depend on a compound of which our lists have no measured structure. If it isn't really so stable, the defect would usually cost less.", "Between the charges +1 and −1 this Y's Bader charge changes by only 0.02 e, so the carriers that make that difference probably lie mostly on the host's atoms.", "This Y has its usual valence at a charge of +1, so at −1 the last electrons may be trapped on the host's atoms beside it.", "Only the nearest neighbours are listed, so longer bonds may be left out."], "on HSE06": ["Our DFT code then relaxed the perfect cell and four of the defect's structures in HSE06, on the same lattice. The perfect cell's atoms moved by up to 0.05 Å, which gained 0.07 eV, and the defect's structures were given the same moves beforehand. The valence-band top and the gap of 3.92 eV are HSE06's by our DFT code for the crystal's own cell, whose atoms were relaxed likewise, but on a k-mesh and with its symmetry kept. That widened the gap by 0.07 eV.", "At each structure's end our DFT code searched for a lower electronic state, with the net spin free. The atoms were held in that search, so it can miss a state that is lower only once they have moved. For the states that count it found none more than 0.03 eV lower.", "With r²SCAN, VASP also relaxed the states that are stable or nearly so in a larger supercell, of 160 atoms whose images lie 14.4 Å apart, and corrected them likewise. That changed their energies by +0.01 eV at +1, 0.00 eV at 0 and +0.04 eV at −1. HSE06 wasn't run in that cell, and its energies at those charges are given the same changes. Any other charge takes the change of the nearest one that was repeated without a trapped carrier. Where its own electron is spread and not trapped, that state takes the change of the one without it.", "As the Fermi level rises through the gap, the defect's charge goes from +1 to −1. (+1/−1) lies 3.59 eV above the valence-band top and 0.33 eV below the conduction-band bottom. It takes more than one electron at once (negative U), and there the charge 0 lies 0.32 eV higher.", "Counting from the valence-band top, the study from r²SCAN's energies, in HSE06's gap of 3.85 eV on r²SCAN's structure, has (+1/−1) at 3.55 eV.", "At a charge of +1, it has 8 O at 2.32 to 2.73 Å, where Pb had 6 O at 2.45 to 2.80 Å. At a charge of −1, it has 7 O at 2.24 to 2.60 Å, where Pb had 6 O at 2.45 to 2.80 Å, and one O atom has moved 0.9 Å towards the defect's site.", "The defect's own relaxation in HSE06 gained 0.03 eV at +1, 0.02 eV at 0 and 0.05 eV at −1.", "The following capture's numbers are only for information, and aren't settled, since one of its two states isn't counted as stable. At a charge of −1 the defect can capture a hole from the valence-band top, which frees 3.27 eV. The atoms then move, by 7.9 amu^½ Å in mass-weighted distance, and give 0.89 eV to phonons, so the emission peaks at 2.38 eV. Of that relaxation, 0.21 eV is the correction for the cell's size, mostly for the ions' polarisation beyond it. The motion and its forces are only those within the cell. By the forces that set off that motion, the phonons' mean energy is 42 meV, and so the Huang–Rhys factor is 21. That makes the band 0.46 eV wide at half its height in the cold, and 0.56 eV at 300 K. The two states' parabolas cross 1.6 eV up, which is the classical barrier to capture without light. Any error in HSE06's gap passes into these energies. This capture is at the level (0/−1), 3.27 eV above the valence-band top and 0.65 eV below the conduction-band bottom. That isn't among the levels above, since the state at a charge of 0 misses being stable by 0.32 eV where it comes nearest. In that state, with one unpaired electron and 51% of the atoms' spin on one Pb and one Zr, it has 8 O at 2.34 to 2.76 Å, where Pb had 6 O at 2.45 to 2.80 Å, and one O atom has moved 0.8 Å towards the defect's site.", "The levels on the other site are only for information, and are from r²SCAN's energies in the first supercell, counted from HSE06's valence-band top. On Pb1 it costs 0.26 eV more in mid-gap, and has (+1/−1) at 3.47 eV.", "In such a compound of Pb, HSE06's gap may be too wide as well as too narrow, and the levels' depths err with it.", "This Y has its usual valence at a charge of +1, so at −1 the last electrons may be trapped on the host's atoms beside it.", "Only the nearest neighbours are listed, so longer bonds may be left out."], "on DD-RSH-CAM": ["Our DFT code then relaxed the perfect cell and four of the defect's structures in DD-RSH-CAM, on the same lattice. The perfect cell's atoms moved by up to 0.17 Å, which gained 0.35 eV, and the defect's structures were given the same moves beforehand. The valence-band top and the gap of 4.42 eV are DD-RSH-CAM's by our DFT code for the crystal's own cell, whose atoms were relaxed likewise, but on a k-mesh and with its symmetry kept. That widened the gap by 0.08 eV. DD-RSH-CAM's share of exact exchange falls from 100% at short range to 18% at long range, which is the inverse of the crystal's electronic permittivity, and is half way between at 0.4 Å. Where a band edge is made of d levels whose shell isn't full, DD-RSH-CAM's gap can be far too wide: by 1 to 3 eV in the monoxides from MnO to NiO (Liu et al., 2020, J. Phys.: Condens. Matter 32, 015502). In our tests it is 0.7 eV too wide in TiO₂, whose shell is empty, and in LiCoO₂, whose cobalt has no moment, it is 6.5 eV where HSE06 gives 4.2.", "At each structure's end our DFT code searched for a lower electronic state, with the net spin free. The atoms were held in that search, so it can miss a state that is lower only once they have moved. For the states that count it found none more than 0.03 eV lower.", "With r²SCAN, VASP also relaxed the states that are stable or nearly so in a larger supercell, of 160 atoms whose images lie 14.4 Å apart, and corrected them likewise. That changed their energies by +0.01 eV at +1, 0.00 eV at 0 and +0.04 eV at −1. DD-RSH-CAM wasn't run in that cell, and its energies at those charges are given the same changes. Any other charge takes the change of the nearest one that was repeated without a trapped carrier. Where its own electron is spread and not trapped, that state takes the change of the one without it.", "Its levels in DD-RSH-CAM aren't settled, since not every run finished soundly.", "Counting from the valence-band top, the study from r²SCAN's energies, in HSE06's gap of 3.9 eV, has (+1/−1) at 3.55 eV. That puts (+1/−1) 0.30 eV below HSE06's conduction-band bottom.", "These further numbers aren't settled. Another state at a charge of 0 isn't counted, since in the hybrid even the atoms far from the defect moved a long way. If it is counted, then by DD-RSH-CAM's own states, at +1, 0 and −1, (+1/−1) lies 0.64 eV below the conduction-band bottom, the metastable (+1/0) lies 0.47 eV below the conduction-band bottom and the uncounted state at a charge of 0 misses being stable by 0.17 eV."]}, "run_times": ["HSE06 single point, with a search for lower states, in our DFT code, 2 runs (80 atoms): 675 to 1,062 s each on 8 vCPUs (Intel Xeon).", "HSE06 relaxation, with a search for lower states, in our DFT code, 6 runs (80 atoms): 530 to 2,219 s each on 8 vCPUs (AMD EPYC, Intel Xeon).", "HSE06 band edges of the host in our DFT code (40 atoms): 43 s on 16 vCPUs (AMD EPYC).", "HSE06 relaxation of the host's own cell in our DFT code (40 atoms): 519 s on 8 vCPUs (Intel Xeon).", "HSE06 band edges of the host in our DFT code (40 atoms): 272 s on 8 vCPUs (Intel Xeon).", "DD-RSH-CAM single point, with a search for lower states, in our DFT code (80 atoms): 997 s on 8 vCPUs (AMD EPYC).", "DD-RSH-CAM relaxation, with a search for lower states, in our DFT code, 6 runs (80 atoms): 1,310 to 13,276 s each on 8 vCPUs (AMD EPYC, Intel Xeon).", "DD-RSH-CAM band edges of the host in our DFT code (40 atoms): 105 s on 16 vCPUs (AMD EPYC).", "DD-RSH-CAM relaxation of the host's own cell in our DFT code (40 atoms): 431 s on 8 vCPUs (AMD EPYC).", "DD-RSH-CAM band edges of the host in our DFT code (40 atoms): 444 s on 8 vCPUs (Intel Xeon).", "HSE06 single point of a reference in our DFT code, 2 runs (1 to 2 atoms): 18 to 32 s each on 8 vCPUs (AMD EPYC).", "r²SCAN single point, with a search for lower states, in our DFT code, 3 runs (80 atoms): 49 to 198 s each on 8 vCPUs (AMD EPYC, Intel Xeon).", "r²SCAN single point of a reference in our DFT code, 2 runs (1 to 2 atoms): 4 to 11 s each on 8 vCPUs (AMD EPYC, Intel Xeon)."]}